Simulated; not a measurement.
{"formula": "Ca7Tl3N2", "space_group": "Cmmm", "property": "Bader charges", "method": {"name": "r²SCAN, with Bader's analysis of the density", "program": "our DFT code", "known_error": "In our tests on over 100 crystals, our DFT code's and VASP's mean charges of an element differed by 0.01 e in the median, and by about 0.3 e at most, in perchlorates, where our DFT code's match a calculation with all the electrons."}, "notes": ["Sites are numbered by element in the order of the structure's list, and are given only where an element's atoms differ by 0.05 e or more.", "A Bader charge is not an oxidation state: in a salt it's usually smaller, and in an alloy it also counts how the atoms share the space.", "Our own script averages the atoms' charges, and gives any maximum of the density on a bond between two like atoms of a non-metal or metalloid to those atoms.", "Electrons between the atoms, as in an electride, count as an atom's unless the density has a maximum there.", "The values leave out spin–orbit coupling."], "structure": {"cell": {"a": 4.92, "b": 24.784, "c": 4.82}, "sites": [["Ca", "2a", 0, 0, 0], ["Ca", "4i", 0, 0.1965, 0], ["Ca", "4i", 0, 0.3998, 0], ["Ca", "4j", 0, 0.0987, 0.5], ["Tl", "2c", 0.5, 0, 0.5], ["Tl", "4j", 0, 0.2936, 0.5], ["N", "4i", 0, 0.1028, 0]], "relaxed_in": "r²SCAN", "starting_structure": "a measured one from the Crystallography Open Database"}, "values": {"mean_charges_e": {"Ca": 1.34, "Tl": -1.75, "N": -2.07}, "charges_of_unlike_sites_e": {"Tl1": -2.24, "Tl2": -1.5}, "mean_basin_volumes_Å3": {"Ca": 15.2, "Tl": 48.6, "N": 20.8}}, "ground_state": {"method": "r²SCAN", "program": "our DFT code", "energy_above_hull_meV_per_atom": 7, "magnetic_order": "none"}, "run_times": {"this_property": ["Our DFT code, r²SCAN single point with Bader charges (12 atoms, 280 k-points): 31 s on 4 vCPUs (AMD EPYC)."]}}